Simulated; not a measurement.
{"formula": "ScMgCu2Ga2", "space_group": "P-3m1", "property": "plasma frequency and Fermi velocity", "method": {"name": "r²SCAN", "program": "The DFT code and BoltzTraP2 26.3.1", "known_error": "In our tests on 28 metals, its plasma frequencies missed the measured ones by 13% in the median and were mostly too high, most of all in the magnets Fe and FeSn, at 1.7 and 2.6 times the measured."}, "notes": ["BoltzTraP2 interpolated the bands from 260 irreducible k-points. The sums over the Fermi surface are at 300 K, without spin–orbit coupling. The plasma frequency is Drude's, unscreened. All electrons are taken to have one mean free path λ, which isn't calculated. Correlations that make electrons heavier are left out."], "structure": {"cell": {"a": 4.25, "c": 6.131}, "sites": [["Sc", "1a", 0, 0, 0], ["Mg", "1b", 0, 0, 0.5], ["Cu", "2d", "1/3", "2/3", 0.2427], ["Ga", "2d", "1/3", "2/3", 0.7598]], "relaxed_in": "r²SCAN", "starting_structure": "a calculated one from the Alexandria database"}, "values": {"plasma_frequency_eV": 5.81, "rms_fermi_velocity_1e5_m_per_s": 7.06, "resistivity_times_mean_free_path_1e-16_ohm_m2": 11.4, "lowest_plasma_frequency_eV": 5.2, "highest_plasma_frequency_eV": 6.87, "resistivity_times_mean_free_path_along_best_axis_1e-16_ohm_m2": 8.88, "resistivity_times_mean_free_path_along_worst_axis_1e-16_ohm_m2": 13.2}, "ground_state": {"method": "r²SCAN", "program": "dft", "energy_above_hull_meV_per_atom": 51, "magnetic_order": "none"}, "notes_on_the_results": {"notes": ["The plasma frequency is 5.20 eV in the ab plane and 6.87 along c, with a root mean square of 5.81. On their own k-mesh, these sums have 0.41 states per eV and atom at the Fermi level.", "The resistivity times λ is 13.2 × 10⁻¹⁶ Ω m² in the ab plane and 8.88 along c, with a harmonic mean of 11.4."]}, "run_times": {"this_property": ["r²SCAN single point with band energies, 3 runs (6 atoms, 486 k-points): from 9 s (bands at 101 k-points) to 20 s (bands at 320 k-points) on 4 vCPUs (AMD EPYC), summing to 43 s.", "BoltzTraP2, band interpolation and Boltzmann transport, 2 runs (6 atoms, 5 bands): 11 s (101 irreducible k-points) and 14 s (260 irreducible k-points) on 4 vCPUs (Intel Xeon).", "Together these used 4.5 vCPU-minutes."]}}